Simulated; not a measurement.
{"formula": "Y2ZnSn", "space_group": "P2_1/m", "property": "Bader charges", "method": {"name": "r²SCAN, with Bader's analysis of the density", "program": "our DFT code", "known_error": "In our tests on over 100 crystals, our DFT code's and VASP's mean charges of an element differed by 0.01 e in the median, and by about 0.3 e at most, in perchlorates, where our DFT code's match a calculation with all the electrons."}, "notes": ["A Bader charge is not an oxidation state: in a salt it's usually smaller, and in an alloy it also counts how the atoms share the space.", "Our own script averages the atoms' charges, and gives any maximum of the density on a bond between two like atoms of a non-metal or metalloid to those atoms.", "Electrons between the atoms, as in an electride, count as an atom's unless the density has a maximum there.", "The values leave out spin–orbit coupling."], "caution": "The crystal's structure or ground state is in some doubt; see the notes after the results.", "structure": {"cell": {"a": 6.01, "b": 4.24, "c": 8.574, "beta": 109.29}, "sites": [["Y", "2e", 0.2003, 0.25, 0.4233], ["Y", "2e", 0.7253, 0.25, 0.9356], ["Zn", "2e", 0.1333, 0.25, 0.7892], ["Sn", "2e", 0.6316, 0.25, 0.2876]], "relaxed_in": "r²SCAN", "starting_structure": "a calculated one from the Alexandria database"}, "values": {"mean_charges_e": {"Y": 1.56, "Zn": -1.35, "Sn": -1.77}, "mean_basin_volumes_Å3": {"Y": 18.5, "Zn": 28.5, "Sn": 37.6}}, "ground_state": {"method": "r²SCAN", "program": "our DFT code", "energy_above_hull_meV_per_atom": 66, "magnetic_order": "ferromagnetic", "kind_of_order_is_decided_in_this_method": false}, "notes_on_the_results": {"notes": ["The remaining notes are on the crystal's structure and ground state.", "The magnetic order is undecided, since a rougher run with opposed spins, which are slight within the atomic spheres, ended near or below parallel spins and wasn't followed up. DFT often gives a metal weak moments that the real one lacks, so this one's may not be real."]}, "run_times": {"this_property": ["Our DFT code, r²SCAN single point with Bader charges (8 atoms, 420 k-points, spin-polarised): 50 s on 16 vCPUs (AMD EPYC)."]}}